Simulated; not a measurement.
{"formula": "NaCdInBr4", "space_group": "P2_1/m", "property": "relaxed structure and formation energy", "method": {"name": "r²SCAN+rVV10", "program": "dft"}, "notes": ["A learned potential took the relaxation's first steps, and DFT finished it. No distortion of lower symmetry was looked for, except any that an order of spins or orbitals brings, so the crystal may be unstable against one.", "The hull is built from a list of measured and predicted phases of these elements, in the same method. Most of those were relaxed by a learned potential and then loosely by DFT, which in a few left the potential's cell as it was.", "A label such as Br1 counts that element's sites, in the structure's order.", "The formation energy is relative to bcc Na, hcp Cd, fcc In and solid Br₂.", "Our list of phases has no other structure of this formula, so none was compared.", "The gap of a halide in r²SCAN+rVV10 is typically 25 to 35% too narrow, by our tests."], "values": {"formation_energy_eV_per_atom": -1.096, "energy_above_hull_meV_per_atom": 80, "cohesive_energy_eV_per_atom": 2.67, "band_gap_eV": 2.85, "gap_is_direct": false, "least_direct_gap_eV": 3.04, "density_g_per_cm3": 4.3, "volume_Å3_per_atom": 31.47, "magnetic_order": "none", "dimensions_of_bonding": 3, "is_polar": false, "nearest_neighbours_Å": {"Cd–Br": 2.58, "Na–Br": 2.92, "In–Br": 3.13}, "neighbours": {"Na": "6 Br at 2.92 to 3.15 Å [NaBr₆ trigonal prism]", "Cd": "4 Br (2 at 2.58 and 2 at 2.62 Å) [CdBr₄ tetrahedron, angles 95 to 114°]", "In": "6 Br at 3.13 to 3.46 Å [distorted InBr₆ trigonal prism; 2 more Br at 3.98 Å]", "Br1": "1 Cd at 2.58 Å, 1 Na at 2.92 Å and 1 In at 3.13 Å", "Br2": "1 Cd at 2.58 Å, 1 Na at 3.15 Å and 1 In at 3.16 Å", "Br3": "1 Cd at 2.62 Å, 2 Na at 3.02 and 3.14 Å and 2 In at 3.35 and 3.46 Å"}, "shortest_distances_of_other_pairs_Å": {"Na–Cd": 3.71, "Cd–In": 3.89}, "lowest_mixture_of_other_formulas": [{"formula": "CdInBr3", "space_group": "Pnma", "share_of_atoms": 0.714, "formation_energy_eV_per_atom": -0.927, "structure_is_from": "the Materials Project"}, {"formula": "NaBr", "space_group": "Fm-3m", "share_of_atoms": 0.286, "formation_energy_eV_per_atom": -1.8, "structure_is_from": "the Materials Project"}], "energy_above_that_mixture_meV_per_atom": 80}, "structure": {"cell": {"a": 7.163, "b": 7.401, "c": 8.68, "beta": 106.78}, "sites": [["Na", "2e", 0.2208, 0.25, 0.0604], ["Cd", "2e", 0.7618, 0.25, 0.1774], ["In", "2e", 0.2233, 0.25, 0.5473], ["Br", "2e", 0.5198, 0.25, 0.8916], ["Br", "2e", 0.5633, 0.25, 0.3832], ["Br", "4f", -0.0193, 0.0107, 0.7732]], "relaxed_in": "r²SCAN+rVV10", "before_relaxation": {"source": "a calculated one from the Alexandria database", "space_group": "P2_1/m", "cell": {"a": 7.5, "b": 7.778, "c": 8.782, "beta": 106.04}, "sites": [["Na", "2e", 0.2133, 0.25, 0.0583], ["Cd", "2e", 0.7465, 0.25, 0.1761], ["In", "2e", 0.2248, 0.25, 0.5569], ["Br", "2e", 0.514, 0.25, 0.8916], ["Br", "2e", 0.5307, 0.25, 0.3646], ["Br", "4f", 0.0067, 0.0034, 0.774]]}}, "notes_on_the_results": {"notes": ["Through its 6 Br, Na shares faces with 2 In, edges with 2 Na and 2 Cd, and corners with 2 Cd and 4 In. Through its 4 Br, Cd shares edges with 2 Na and 1 In, and corners with 2 Na and 4 In. Through its 6 Br, In shares faces with 2 Na, edges with 1 Cd and 2 In, and corners with 4 Na and 4 Cd.", "No moments survive from a start with parallel spins.", "The band gap is indirect, from a point near k = (0, 0.33, 0.5) to the zone-boundary point k = (0.5, 0, 0). The least direct gap lies at the zone-boundary point k = (0, 0, 0.5). Here k is in the reciprocal axes of the conventional cell."], "on_the_method": {"known_error": "On compounds with a large volume per atom in our tests, it missed measured formation enthalpies by 0.06 eV per atom and volumes by 1.7% on average. Its competing phases and elements may have used any of our builds. Put on one zero, their energies agreed within 0.13 meV per atom in nine of ten, but about one magnetic run in fifty ended in another state."}}, "run_times": {"relaxation_and_ground_state": ["The learned potential PET-MAD, first guess at the structure, which DFT may not use (14 atoms): 15 s on 4 vCPUs (Intel Xeon).", "r²SCAN+rVV10 single point (14 atoms, 24 k-points, spin-polarised): 38 s on 4 vCPUs (Intel Xeon).", "r²SCAN+rVV10 relaxation, 2 runs (14 atoms): 17 s (90 k-points, 2 steps) and 21 s (24 k-points, 9 steps) on 16 vCPUs (Intel Xeon).", "r²SCAN+rVV10 single point with band energies, 3 runs (14 atoms, 24 k-points): from 9 s (bands at 52 k-points) to 17 s (bands at 75 k-points) on 16 vCPUs (Intel Xeon), summing to 36 s.", "Together these used 23 vCPU-minutes."]}}